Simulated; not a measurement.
{"formula": "CePt2GaSi", "space_group": "P4/nmm", "property": "plasma frequency and Fermi velocity", "method": {"name": "r²SCAN", "program": "The DFT code and BoltzTraP2 26.3.1", "known_error": "In our tests on 28 metals, its plasma frequencies missed the measured ones by 13% in the median and were mostly too high, most of all in the magnets Fe and FeSn, at 1.7 and 2.6 times the measured."}, "notes": ["The sums over the Fermi surface are at 300 K, without spin–orbit coupling, averaged over magnetic domains. The plasma frequency is Drude's, unscreened. All electrons are taken to have one mean free path λ, which isn't calculated. Correlations that make electrons heavier are left out.", "These are the figures of the magnetic order that is given, and can change much with that order.", "Where Ce's 4f states lie at the Fermi level, their correlation can make the real velocity and plasma frequency far lower.", "The remaining notes are on the crystal's structure and ground state.", "r²SCAN leaves the 4f electron of trivalent Ce at the Fermi level, which can make an insulator a metal. A partly filled 4f shell has several states in r²SCAN, and a calculation can end in one that is up to 0.1 eV per atom above the lowest.", "r²SCAN can give a metal moments that are too large, or that the real one lacks, and can choose the wrong order."], "caution": "Some of these results are doubtful; see the notes after them.", "structure": {"origin_choice": 2, "cell": {"a": 4.266, "c": 10.11}, "sites": [["Ce", "2c", 0.25, 0.25, 0.2523], ["Pt", "2a", 0.75, 0.25, 0], ["Pt", "2c", 0.25, 0.25, 0.6418], ["Ga", "2b", 0.75, 0.25, 0.5], ["Si", "2c", 0.25, 0.25, 0.875]], "relaxed_in": "r²SCAN", "starting_structure": "a calculated one from the Open Quantum Materials Database"}, "values": {"plasma_frequency_eV": 3.71, "rms_fermi_velocity_1e5_m_per_s": 4.01, "resistivity_times_mean_free_path_1e-16_ohm_m2": 15.5, "lowest_plasma_frequency_eV": 2.34, "highest_plasma_frequency_eV": 4.23, "resistivity_times_mean_free_path_along_best_axis_1e-16_ohm_m2": 12.2, "resistivity_times_mean_free_path_along_worst_axis_1e-16_ohm_m2": 34.7}, "ground_state": {"method": "r²SCAN", "program": "dft", "energy_above_hull_meV_per_atom": 0, "magnetic_order": "antiferromagnetic", "kind_of_order_is_decided_in_this_method": false}, "notes_on_the_results": {"notes": ["The plasma frequency is 4.23 eV in the ab plane and 2.34 along c, with a root mean square of 3.71. On their own k-mesh, these sums have 0.60 states per eV and atom at the Fermi level.", "The resistivity times λ is 12.2 × 10⁻¹⁶ Ω m² in the ab plane and 34.7 along c, with a harmonic mean of 15.5.", "A check of the slopes at some points suggests that the interpolation makes the plasma frequency about 3% too low.", "The remaining notes are on the crystal's structure and ground state.", "The magnetic order is undecided, since the lowest states are too close to rank with confidence."]}, "run_times": {"this_property": ["r²SCAN single point with band energies, 48 runs (20 atoms, 256 k-points, spin-polarised): from 45 s (bands at 213 k-points) to 9.0 min (bands at 320 k-points) on 16 vCPUs, summing to 2.4 h.", "BoltzTraP2, band interpolation and Boltzmann transport, 4 runs (20 atoms, 32 bands): from 7 s (59 irreducible k-points) to 12 s (1,150 irreducible k-points) on 4 vCPUs (AMD EPYC), summing to 33 s.", "BoltzTraP2, band interpolation and Boltzmann transport, 2 runs (20 atoms, 32 bands): 40 s (3,312 irreducible k-points) and 5.5 min (9,428 irreducible k-points) on 32 vCPUs (AMD EPYC).", "Together these used 42 vCPU-hours."]}}